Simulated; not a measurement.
{"material": "amorphous SiO₂/largely crystalline HfO₂ with an oxide layer of 50% Dy and 50% W", "family": "dipole layers between amorphous silica and largely crystalline hafnia", "design": {"dopant": "Dy", "codopant": "W", "share": 50}, "added_cations_1e14_per_cm2": {"Dy": 3.63, "W": 3.63}, "method": "Learned potentials made this structure. NEP89 quenched the two films, and PET-MAD relaxed them, and then, with every mass set to 25 u, melted the middle of the stack at 5000 K, held it at 3200 K for 4.5 ps, cooled it to 1400 K in 9 ps and then to 100 K, and relaxed it. r²SCAN in our DFT code at 500 eV (PAW, Γ point, dipole correction) then relaxed it for up to 12 steps, towards 0.12 eV/Å. Atoms tagged 0 stayed where the potentials put them, and those tagged 2 moved as one body. The undoped stacks' and crystalline oxides' values were calculated beforehand in our DFT code, with the same PAW files. A threshold shift is the vacuum step of a blank, which is the same stack with a layer of HfO₂, less this stack's. The learned potential is poor for open 4f shells, so it melted Y in place of Dy, and only the DFT relaxation tells the two apart. There Dy is trivalent, with its 4f electrons held in the core, so their levels are left out of the gap.", "check_against_measurements": "This method missed its check: for six elements, differences between mean shifts were 0.32 V off, where 0.25 was allowed and predicting no change gives 0.44. That supports a large change's direction, and not its size. The other quantities are unchecked. Measured with Dy alone, in other stacks: about −0.25 V from a 1 nm cap, of which an unknown share reached the interface (Van Elshocht et al., Journal of Vacuum Science and Technology B 27, 209, 2009). No measured shift was compared for W.", "limits": "There is no silicon channel, gate metal or fixed charge, and the layer was put at the interface by hand. The potentials have no explicit long-range electrostatics. PET-MAD's energies favour large dipoles more than r²SCAN's do, so it probably exaggerates differences between layers. The slab's free faces can set its gap. The melt's height is fixed by an assumed volume for each oxide, which the added thickness mostly repeats.", "note": "This is one small glass. Its step scatters from glass to glass by 0.6 to 1.2 V, depending on the layer, so only the mean of many is a prediction. A state's shares are as our DFT code divides it among the atoms, and another division would give other shares.", "caution": "Some of these results are doubtful; see the notes after them.", "zero_of_the_shifts": "The blank only adds HfO₂ to HfO₂, which should shift nothing, yet its vacuum step lies 0.26 ± 0.05 V from that of the stack with no layer, for an unknown cause. So the zero of these shifts is unsure by about that much, and those from the blank were mostly more negative than the measured ones.", "threshold_shift_of_all_cells_V": {"mean": -0.297, "standard_error": 0.073, "cells": 128, "mean_from_the_stack_with_no_layer": -0.032}, "r2SCAN": {"vacuum_step_hafnia_less_silica_eV": -1.793, "slab_gap_eV": 2.925, "highest_filled_state_shares": {"O": 0.95, "Si": 0.01, "Hf": 0.03, "Dy": 0.01, "W": 0.0}, "lowest_empty_state_shares": {"O": 0.36, "Si": 0.03, "Hf": 0.0, "Dy": 0.01, "W": 0.59}, "threshold_shift_V": -0.151, "largest_force_left_eV_per_angstrom": 0.08, "dopants": {"Dy": {"effective_coordination_number": 5.39, "oxygen_bond_angstrom": 2.284, "share_of_its_oxygens_on_Si": 0.4, "share_of_its_oxygens_on_Hf": 0.5}, "W": {"effective_coordination_number": 4.43, "oxygen_bond_angstrom": 1.838, "share_of_its_oxygens_on_Si": 0.2, "share_of_its_oxygens_on_Hf": 0.5}}, "Si_O_Si_bridges": 43, "oxygens_on_one_Si": 10, "O_O_bonds": 0}, "structure_from_the_learned_potentials": {"cell_angstrom": [10.5, 10.5, 30.0], "elements": "O O O O O Si Si O Si Si Si Si O O O O O O Si O O O Si O Si Si O Si Si O O O O O O Si O O O O Si O O O O Si Si Si O O O Si Si Si O O O O O O O Si O O O Si O O Si Si O O Hf Hf O Hf Hf O Hf O O O O O Hf O O O O Hf O O Hf Hf Hf Hf Hf O Hf O O Hf Hf O O O O O O O O Hf O O Hf O Hf O O O O O Hf O O Hf O O O O O Hf O O O O Hf O Hf O O O Hf O O O Dy Dy Dy O W W O O O O W O O O O W O O O Dy O O O O", "tags": "11100010101011010011110001001100010111001110101101010011110111000111000021212112221112111112212111112221211122222222222121111112212221112112122211111111111111111111111111", "positions_angstrom": [[7.288, 3.033, 12.123], [10.248, 8.335, 8.543], [9.993, 1.246, 15.037], [3.056, 2.138, 5.316], [9.836, 2.84, 7.608], [6.588, 8.017, 8.565], [9.235, 6.08, 11.956], [6.633, 6.939, 7.361], [2.934, 8.221, 9.413], [5.746, 5.693, 6.873], [8.832, 3.286, 12.676], [9.728, 3.36, 6.054], [8.991, 9.891, 10.539], [2.756, 3.24, 13.805], [7.892, 8.933, 8.411], [2.072, 2.255, 11.563], [4.562, 0.267, 6.483], [6.863, 2.815, 7.548], [6.58, 7.272, 11.553], [9.862, 2.07, 12.18], [9.534, 4.496, 11.855], [6.385, 7.246, 9.955], [1.737, 2.535, 6.149], [1.404, 1.349, 7.226], [3.181, 6.99, 6.729], [0.252, 7.033, 9.387], [0.522, 5.616, 8.558], [4.098, 9.515, 7.35], [7.893, 10.081, 11.744], [2.621, 0.634, 13.516], [2.936, 9.624, 8.501], [5.341, 8.984, 8.239], [10.031, 4.957, 6.179], [0.902, 10.462, 11.702], [1.696, 6.51, 6.327], [0.628, 1.544, 11.306], [3.859, 8.181, 10.758], [0.583, 9.686, 14.263], [3.284, 7.019, 8.363], [5.412, 4.876, 8.234], [3.142, 2.072, 12.759], [0.43, 1.687, 9.731], [5.252, 6.84, 12.428], [1.871, 3.975, 6.918], [4.692, 2.1, 12.265], [6.883, 3.196, 5.954], [9.53, 10.273, 14.52], [2.526, 4.642, 14.625], [3.531, 8.483, 6.227], [9.795, 6.734, 13.29], [0.426, 2.668, 5.194], [1.617, 9.89, 13.022], [5.512, 3.273, 8.349], [0.095, 1.511, 8.181], [9.7, 6.747, 10.556], [7.606, 6.14, 11.989], [1.533, 7.761, 10.059], [8.76, 3.685, 14.262], [6.562, 4.777, 5.824], [6.794, 0.698, 11.294], [8.66, 10.322, 13.153], [9.229, 9.535, 8.957], [9.449, 0.382, 8.083], [4.343, 6.039, 6.148], [8.344, 2.953, 5.346], [6.113, 2.175, 11.384], [5.677, 2.77, 9.911], [7.043, 8.736, 11.975], [0.892, 5.282, 7.019], [4.426, 1.811, 6.107], [4.299, 2.592, 7.53], [5.72, 2.302, 5.258], [7.491, 1.834, 24.376], [0.396, 3.278, 20.7], [2.238, 0.691, 24.796], [0.556, 8.195, 20.649], [3.99, 1.841, 24.376], [6.017, 9.472, 16.828], [9.483, 0.492, 19.409], [2.235, 5.944, 24.804], [0.488, 3.094, 22.797], [9.238, 8.384, 24.745], [3.484, 4.427, 15.93], [0.956, 1.508, 19.937], [4.111, 2.947, 20.752], [5.743, 0.69, 24.799], [7.182, 6.878, 15.695], [7.709, 9.544, 18.972], [4.125, 3.997, 19.046], [7.623, 3.028, 20.675], [0.52, 9.511, 19.153], [0.486, 5.619, 22.989], [3.986, 7.094, 24.374], [2.265, 0.294, 19.033], [9.239, 9.752, 23.267], [7.502, 8.171, 20.479], [7.724, 8.276, 16.935], [5.722, 4.322, 21.045], [5.706, 5.432, 19.097], [10.497, 4.718, 19.137], [9.236, 5.942, 24.806], [0.488, 1.837, 24.377], [5.74, 9.755, 23.271], [3.867, 1.142, 19.898], [5.738, 5.946, 24.803], [2.274, 3.888, 21.16], [9.392, 7.006, 20.057], [9.998, 1.221, 17.651], [7.491, 0.369, 22.978], [5.738, 3.132, 24.751], [9.239, 3.129, 24.759], [2.237, 9.758, 23.267], [2.235, 8.385, 24.74], [0.487, 8.345, 22.787], [7.489, 7.091, 24.376], [0.487, 0.372, 22.981], [9.238, 4.501, 23.284], [7.498, 3.092, 22.798], [5.734, 8.387, 24.746], [5.852, 9.508, 20.97], [3.989, 8.346, 22.787], [9.271, 1.866, 20.891], [4.195, 2.999, 17.248], [5.594, 6.993, 20.493], [2.274, 9.577, 21.129], [5.976, 0.488, 19.403], [9.208, 4.313, 21.278], [7.493, 8.341, 22.789], [3.987, 5.618, 22.99], [7.654, 1.65, 19.011], [3.992, 0.372, 22.983], [5.738, 4.506, 23.281], [2.24, 3.132, 24.751], [2.439, 1.965, 17.662], [7.32, 6.927, 18.611], [6.969, 1.382, 15.396], [0.486, 7.093, 24.373], [5.772, 4.458, 17.182], [3.864, 8.104, 20.725], [9.237, 0.686, 24.797], [9.2, 9.422, 21.121], [7.49, 5.618, 22.99], [2.235, 4.505, 23.28], [3.99, 3.094, 22.794], [5.275, 10.007, 14.257], [2.326, 8.443, 12.879], [5.156, 6.06, 15.776], [9.531, 5.706, 15.148], [8.654, 2.389, 16.394], [7.628, 4.59, 19.268], [5.524, 0.398, 15.698], [3.402, 7.035, 12.269], [4.033, 1.539, 15.587], [5.964, 1.824, 20.891], [3.331, 5.919, 13.903], [1.801, 7.171, 17.488], [9.084, 5.656, 18.533], [2.22, 7.053, 20.525], [2.392, 9.86, 17.046], [9.474, 6.952, 17.26], [8.929, 4.509, 17.04], [3.215, 8.101, 17.314], [3.787, 9.12, 18.955], [4.536, 6.779, 17.876], [8.822, 9.394, 15.679], [1.668, 1.03, 15.854], [5.346, 1.375, 17.69], [3.807, 7.895, 15.654], [1.016, 4.883, 14.996], [2.659, 5.804, 11.387]]}, "structure_after_r2SCAN": {"cell_angstrom": [10.5, 10.5, 30.0], "elements": "O O O O O Si Si O Si Si Si Si O O O O O O Si O O O Si O Si Si O Si Si O O O O O O Si O O O O Si O O O O Si Si Si O O O Si Si Si O O O O O O O Si O O O Si O O Si Si O O Hf Hf O Hf Hf O Hf O O O O O Hf O O O O Hf O O Hf Hf Hf Hf Hf O Hf O O Hf Hf O O O O O O O O Hf O O Hf O Hf O O O O O Hf O O Hf O O O O O Hf O O O O Hf O Hf O O O Hf O O O Dy Dy Dy O W W O O O O W O O O O W O O O Dy O O O O", "tags": "11100010101011010011110001001100010111001110101101010011110111000111000021212112221112111112212111112221211122222222222121111112212221112112122211111111111111111111111111", "positions_angstrom": [[7.436, 3.062, 12.064], [10.306, 8.352, 8.397], [10.329, 1.427, 14.752], [3.056, 2.138, 5.316], [9.836, 2.84, 7.608], [6.588, 8.017, 8.565], [9.359, 6.089, 11.773], [6.633, 6.939, 7.361], [2.93, 8.228, 9.398], [5.746, 5.693, 6.873], [9.008, 3.343, 12.512], [9.728, 3.36, 6.054], [9.152, 9.856, 10.48], [2.837, 3.107, 13.876], [7.892, 8.933, 8.411], [2.261, 2.287, 11.532], [4.562, 0.267, 6.483], [6.863, 2.815, 7.548], [6.72, 7.306, 11.545], [10.041, 2.122, 12.085], [9.598, 4.51, 11.549], [6.448, 7.233, 9.961], [1.737, 2.535, 6.149], [1.404, 1.349, 7.226], [3.181, 6.99, 6.729], [0.258, 7.071, 9.297], [0.522, 5.616, 8.558], [4.098, 9.515, 7.35], [8.063, 10.103, 11.672], [2.905, 0.577, 13.411], [2.936, 9.624, 8.501], [5.341, 8.984, 8.239], [10.031, 4.957, 6.179], [1.109, 10.496, 11.636], [1.696, 6.51, 6.327], [0.817, 1.574, 11.252], [3.92, 8.231, 10.686], [0.822, 9.744, 14.176], [3.284, 7.019, 8.363], [5.412, 4.876, 8.234], [3.335, 2.053, 12.722], [0.554, 1.704, 9.69], [5.386, 6.892, 12.418], [1.871, 3.975, 6.918], [4.875, 2.156, 12.245], [6.883, 3.196, 5.954], [9.823, 10.442, 14.355], [2.769, 4.618, 14.576], [3.531, 8.483, 6.227], [10.175, 6.681, 12.989], [0.426, 2.668, 5.194], [1.843, 9.878, 12.928], [5.512, 3.273, 8.349], [0.095, 1.511, 8.181], [9.591, 6.837, 10.363], [7.751, 6.201, 12.058], [1.522, 7.768, 10.042], [9.042, 3.831, 14.067], [6.562, 4.777, 5.824], [6.979, 0.732, 11.209], [8.893, 10.353, 13.038], [9.268, 9.505, 8.893], [9.449, 0.382, 8.083], [4.343, 6.039, 6.148], [8.344, 2.953, 5.346], [6.267, 2.192, 11.334], [5.74, 2.773, 9.894], [7.205, 8.769, 11.917], [0.892, 5.282, 7.019], [4.426, 1.811, 6.107], [4.299, 2.592, 7.53], [5.72, 2.302, 5.258], [8.184, 2.032, 23.984], [1.099, 3.468, 20.298], [2.931, 0.888, 24.403], [1.227, 8.364, 20.265], [4.683, 2.039, 23.983], [6.378, 9.549, 16.461], [10.196, 0.672, 19.06], [2.928, 6.142, 24.411], [1.18, 3.292, 22.404], [9.931, 8.582, 24.352], [3.982, 4.536, 15.662], [1.622, 1.651, 19.593], [4.799, 3.133, 20.379], [6.435, 0.888, 24.406], [7.699, 6.974, 15.378], [8.264, 9.701, 18.6], [4.781, 4.178, 18.681], [8.306, 3.219, 20.296], [1.204, 9.679, 18.765], [1.178, 5.817, 22.596], [4.678, 7.292, 23.981], [2.961, 0.44, 18.687], [9.931, 9.95, 22.874], [8.148, 8.344, 20.122], [8.084, 8.399, 16.653], [6.382, 4.498, 20.682], [6.336, 5.604, 18.692], [11.218, 4.921, 18.73], [9.928, 6.14, 24.414], [1.18, 2.035, 23.984], [6.432, 9.953, 22.878], [4.556, 1.32, 19.541], [6.43, 6.144, 24.41], [2.961, 4.076, 20.77], [10.041, 7.195, 19.737], [10.744, 1.405, 17.27], [8.183, 0.567, 22.586], [6.43, 3.33, 24.358], [9.932, 3.327, 24.366], [2.93, 9.956, 22.874], [2.927, 8.583, 24.347], [1.18, 8.543, 22.394], [8.181, 7.289, 23.983], [1.18, 0.57, 22.588], [9.93, 4.699, 22.891], [8.19, 3.29, 22.405], [6.427, 8.584, 24.353], [6.508, 9.695, 20.623], [4.681, 8.544, 22.394], [9.948, 2.061, 20.505], [4.796, 3.121, 16.908], [6.222, 7.169, 20.102], [2.954, 9.775, 20.732], [6.632, 0.658, 19.036], [9.912, 4.503, 20.875], [8.185, 8.539, 22.396], [4.68, 5.816, 22.598], [8.37, 1.831, 18.57], [4.684, 0.57, 22.59], [6.431, 4.704, 22.888], [2.932, 3.329, 24.358], [3.06, 2.119, 17.362], [7.963, 7.093, 18.304], [7.532, 1.46, 15.032], [1.179, 7.291, 23.98], [6.38, 4.577, 16.775], [4.527, 8.292, 20.347], [9.929, 0.883, 24.404], [9.877, 9.647, 20.709], [8.183, 5.816, 22.597], [2.928, 4.702, 22.887], [4.682, 3.292, 22.401], [5.775, 10.201, 13.853], [2.456, 8.4, 12.789], [5.676, 6.121, 15.331], [9.864, 5.796, 14.903], [9.067, 2.502, 16.238], [8.244, 4.8, 18.967], [6.041, 0.544, 15.316], [3.532, 6.999, 12.133], [4.653, 1.752, 15.232], [6.671, 2.006, 20.489], [3.344, 5.865, 13.67], [2.553, 7.398, 17.213], [9.744, 5.817, 18.209], [2.884, 7.24, 20.177], [3.081, 10.058, 16.653], [10.056, 7.079, 16.922], [9.445, 4.612, 16.812], [3.93, 8.33, 16.87], [4.489, 9.292, 18.571], [5.284, 6.979, 17.407], [9.17, 9.65, 15.596], [1.945, 1.257, 15.672], [6.019, 1.534, 17.324], [4.365, 7.953, 15.18], [1.307, 4.835, 15.101], [2.924, 5.788, 11.124]]}, "notes_on_the_results": {"known_limit": "Where our DFT code holds a lanthanide's 4f shell in the core, it uses pslibrary's PAW files with an added f projector. That projector was set by agreement with VASP, so a repeat in VASP isn't wholly independent. "}, "run_times": ["melt and quench of 2 cells with the learned potential PET-MAD, 64 runs (170 atoms): 2,054 to 5,430 s each on 4 vCPUs (AMD EPYC, Intel Xeon).", "r²SCAN relaxation in our DFT code, 128 runs (170 atoms): 115 to 960 s each on 16 vCPUs (AMD EPYC, Intel Xeon).", "HSE06 single point in our DFT code, 4 runs (170 atoms): 704 to 1,156 s each on 16 vCPUs (AMD EPYC, Intel Xeon)."]}